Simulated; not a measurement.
{"formula": "Mg8PdAg2", "space_group": "C2/m", "property": "relaxed structure and formation energy", "method": {"name": "r²SCAN", "program": "dft", "known_error": "On alloys and other crystals with few anions or none in our tests, it missed measured formation enthalpies by 0.05 eV per atom and volumes by 1.5% on average. Its competing phases and elements may have used any of our builds. Put on one zero, their energies agreed within 0.13 meV per atom in nine of ten, but about one magnetic run in fifty ended in another state."}, "notes": ["A learned potential took the relaxation's first steps, and DFT finished it. No distortion of lower symmetry was looked for, except any that an order of spins or orbitals brings, so the crystal may be unstable against one.", "The hull is built from a list of measured and predicted phases of these elements, in the same method. Most of those were relaxed by a learned potential and then loosely by DFT, which in a few left the potential's cell as it was.", "In our tests the cohesive energies of 22 transition metals missed by 0.4 eV per atom on average, and a compound carries its elements' errors in proportion.", "The states at the Fermi level are averaged over about 0.1 eV.", "A label such as Mg1 counts that element's sites, in the structure's order.", "The formation energy is relative to hcp Mg, fcc Pd (ferromagnetic in r²SCAN, unlike the real metal; the moments lower that metal by about 10 meV per Pd atom) and fcc Ag.", "Our list of phases has no other structure of this formula, so none was compared."], "values": {"formation_energy_eV_per_atom": -0.213, "energy_above_hull_meV_per_atom": 32, "cohesive_energy_eV_per_atom": 2.35, "band_gap_eV": 0.0, "states_at_fermi_level_per_eV_per_atom": 0.33, "unenhanced_sommerfeld_coefficient_mJ_per_K2_per_mol_of_atoms": 0.79, "density_g_per_cm3": 3.97, "volume_Å3_per_atom": 19.67, "magnetic_order": "none", "dimensions_of_bonding": 3, "is_polar": false, "nearest_neighbours_Å": {"Mg–Pd": 2.68, "Mg–Ag": 2.79}, "neighbours": {"Mg1": "1 Pd at 2.69 Å, 3 Ag (2 at 2.81 and 1 at 3.46 Å) and 6 Mg at 3.00 to 3.11 Å", "Mg2": "1 Pd at 2.68 Å, 3 Ag (1 at 2.79 and 2 at 2.97 Å) and 8 Mg at 2.99 to 3.39 Å", "Mg3": "3 Ag (1 at 2.83 and 2 at 3.00 Å) and 8 Mg at 2.99 to 3.12 Å", "Mg4": "2 Ag at 2.82 and 3.36 Å, 2 Pd at 2.86 Å and 8 Mg at 3.00 to 3.44 Å", "Pd": "8 Mg (2 at 2.68, 2 at 2.69 and 4 at 2.86 Å) [distorted cube]", "Ag": "11 Mg at 2.79 to 3.46 Å"}, "lowest_mixture_of_other_formulas": [{"formula": "Mg2Ag", "space_group": "Fd-3m", "share_of_atoms": 0.5, "formation_energy_eV_per_atom": -0.16, "structure_is_from": "Alexandria"}, {"formula": "Mg26Pd7", "space_group": "Fm-3", "share_of_atoms": 0.429, "formation_energy_eV_per_atom": -0.366, "structure_is_by_analogy": true}, {"formula": "Mg26Ag7", "space_group": "Fm-3", "share_of_atoms": 0.071, "formation_energy_eV_per_atom": -0.117, "structure_is_from": "the Materials Project"}], "energy_above_that_mixture_meV_per_atom": 32}, "structure": {"cell": {"a": 15.145, "b": 4.661, "c": 6.645, "beta": 112.7}, "sites": [["Mg", "4i", 0.1078, 0, 0.4299], ["Mg", "4i", 0.1617, 0, 0.9246], ["Mg", "4i", 0.3195, 0, 0.7588], ["Mg", "4i", 0.4796, 0, 0.2271], ["Pd", "2a", 0, 0, 0], ["Ag", "4i", 0.3152, 0, 0.3291]], "relaxed_in": "r²SCAN", "before_relaxation": {"source": "a calculated one from the Alexandria database", "space_group": "C2/m", "cell": {"a": 15.254, "b": 4.678, "c": 6.772, "beta": 113.81}, "sites": [["Mg", "4i", 0.1057, 0, 0.43], ["Mg", "4i", 0.1617, 0, 0.9233], ["Mg", "4i", 0.3197, 0, 0.7575], ["Mg", "4i", 0.4794, 0, 0.2257], ["Pd", "2a", 0, 0, 0], ["Ag", "4i", 0.3165, 0, 0.3309]]}}, "notes_on_the_results": {"notes": ["No moments survive from a start with parallel spins."]}, "run_times": {"relaxation_and_ground_state": ["The learned potential PET-MAD, first guess at the structure, which DFT may not use (11 atoms): 12 s on 4 vCPUs (AMD EPYC).", "r²SCAN single point, 2 runs (11 atoms): 12 s (160 k-points, light settings) and 16 s (48 k-points, spin-polarised) on 4 vCPUs (AMD EPYC).", "r²SCAN single point, 2 runs (11 atoms): 8 s (160 k-points, spin-polarised, light settings) and 14 s (432 k-points) on 16 vCPUs (AMD EPYC).", "r²SCAN relaxation, 2 runs (11 atoms, 5 steps): 10 s (200 k-points) and 18 s (432 k-points) on 16 vCPUs (AMD EPYC).", "r²SCAN single point with band energies (11 atoms, 243 k-points, bands at 282 k-points): 19 s on 16 vCPUs (AMD EPYC).", "Together these used 21 vCPU-minutes."]}}